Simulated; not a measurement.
{"formula": "SbSeI", "space_group": "Pnma", "property": "dielectric response", "method": {"name": "r²SCAN perturbation theory for the field, and r²SCAN+rVV10 finite displacements for the vibrations, at 0 K", "program": "dft", "known_error": "In our tests against measurements, in r²SCAN, electronic permittivities of main-group and closed-shell compounds were typically 4% too high (65 crystals), and static ones over 40 were from 6 to 130% too high, the largest worst (8, mostly measured at room temperature)."}, "notes": ["The indices and the reflectance, at normal incidence, hold well below the gap and above the vibrations, and the polarisability is by Clausius and Mossotti's relation. A single permittivity is a mean over directions, and the single index and the reflectance follow from the mean electronic permittivity. The principal indices are listed lowest first, and the birefringence is their spread.", "Tensors have x along a and y in the plane of a and b, and a Born tensor is that of the atom at its site's listed position, with a row for each direction of the field.", "The listed frequencies are harmonic, at Γ and transverse, with each degenerate set given once. Stability away from Γ wasn't calculated.", "The values leave out spin–orbit coupling.", "The remaining notes are on the crystal's structure and ground state.", "The gap in r²SCAN+rVV10 is typically 20 to 30% too narrow, by our tests.", "With spin–orbit coupling a gap in r²SCAN+rVV10 is usually too narrow, so it needn't be nearer the real one than the gap without."], "structure": {"cell": {"a": 8.833, "b": 4.14, "c": 10.506}, "sites": [["Sb", "4c", 0.1151, 0.25, 0.1293], ["Se", "4c", 0.3355, 0.25, 0.4539], ["I", "4c", 0.0158, 0.25, 0.6744]], "relaxed_in": "r²SCAN+rVV10", "starting_structure": "a measured one from the Crystallography Open Database"}, "values": {"static_permittivity": 62.3, "electronic_permittivity": 9.77, "ionic_permittivity": 52.5, "refractive_index": 3.13, "principal_refractive_indices": [2.669, 3.059, 3.583], "birefringence": 0.914, "reflectance_below_the_gap": 0.265, "electronic_polarisability_Å3_per_formula_unit": 17.1, "static_permittivity_tensor": [[9.37, 0, 0], [0, 159, 0], [0, 0, 18.4]], "electronic_permittivity_tensor": [[7.12, 0, 0], [0, 12.8, 0], [0, 0, 9.36]], "born_charges_e": [{"site": "Sb", "mean": 4.09, "tensor": [[1.89, 0, -0.16], [0, 6.72, 0], [0.82, 0, 3.67]]}, {"site": "Se", "mean": -1.83, "tensor": [[-0.61, 0, -0.08], [0, -3.42, 0], [0.75, 0, -1.46]]}, {"site": "I", "mean": -2.26, "tensor": [[-1.27, 0, 0.71], [0, -3.3, 0], [1.04, 0, -2.21]]}], "infrared_active_frequencies_cm-1": [32, 40, 48, 60, 72, 100, 106, 126, 177, 181, 217, 219], "permittivity_that_each_adds": [0.16, 47.1, 1.1, 0.1, 0.31, 1.29, 0.16, 1.68, 0.48, 0.03, 0.06, 0.09], "other_optical_frequencies_cm-1": [24, 40, 45, 47, 52, 53, 63, 67, 71, 74, 98, 105, 117, 125, 126, 137, 138, 170, 183, 211, 215], "highest_polar_longitudinal_frequency_cm-1": 223}, "measured": ["The measured highest Raman-active phonon that isn't an LO mode is 206 cm⁻¹, by Raman scattering, on a film (Caño et al., Small, 2025).", "A measured frequency includes anharmonicity, which a harmonic one leaves out, and a mode that the measurement doesn't see can lie higher."], "ground_state": {"method": "r²SCAN+rVV10", "program": "dft", "energy_above_hull_meV_per_atom": 0, "magnetic_order": "none"}, "notes_on_the_results": {"notes": ["Of the 52.5 that the ions add to the mean permittivity, 47.1 comes from the vibration at 40 cm⁻¹ (kinetic energy 54% Sb and 45% I). The lowest vibration that adds 0.1 or more is at 32 cm⁻¹ (47% I, 32% Sb and 21% Se), and adds 0.16. The polar vibrations' mean frequency, weighted by what each adds and taken over inverse squares, is 42 cm⁻¹.", "The lowest optical vibration's kinetic energy is 68% Sb, 19% Se and 13% I, and the highest one's 60% Se and 40% Sb.", "The structure's symmetry forbids piezoelectricity."]}, "run_times": {"this_property": ["r²SCAN+rVV10 finite-difference Γ-point phonons with their ground state (12 atoms, 40 k-points): 3.6 min on 16 vCPUs (AMD EPYC).", "r²SCAN DFPT permittivity and Born charges with their ground state (12 atoms, 40 k-points, further k-points of its own for the field's response): 53 s on 16 vCPUs (AMD EPYC).", "Together these used 72 vCPU-minutes."]}}